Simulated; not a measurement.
{"formula": "Y4Te3Se2S2", "space_group": "C2/m", "property": "refractive index and optical absorption", "method": {"name": "r²SCAN+rVV10 by independent particles, moved to HSE06's gap, without excitons, local fields, phonons or spin–orbit coupling", "program": "dft", "known_error": "In our tests on 54 crystals with direct gaps over 1.2 eV, it missed the refractive index measured below the gap by 3% on average, while Abbe numbers were about a quarter too high, and absorption near the edge was often only half the measured."}, "notes": ["Local fields, which are strong in a molecule or a molecular ion, would lower the index most along its bonds, and can halve the birefringence. If p, d or f levels of Te form a band edge, spin–orbit coupling mixes them, which can shrink the spread between polarisations.", "The onsets share the error of HSE06's gap. In our tests on 150 semiconductors to which it gave 1 to 4 eV, HSE06 missed the measured gap by 0.3 eV on average, and was up to about 1 eV too narrow in ionic ones.", "Coordinates of k are in the reciprocal axes of the conventional cell.", "The remaining notes are on the crystal's structure and ground state.", "The gap in r²SCAN+rVV10 is typically 20 to 30% too narrow, by our tests."], "caution": "Some of these results are doubtful; see the notes after them.", "values": {"refractive_index_at_long_wavelengths": 2.75, "electronic_permittivity": 7.57, "refractive_index_at_589_nm": 3.21, "refractive_index_at_589_nm_by_polarisation": {"along b": 2.91, "at 51° from a": 2.99, "at 36° from c": 3.67}, "birefringence_at_long_wavelengths": 0.256, "birefringence_at_589_nm": 0.753, "abbe_number": null, "onset_of_direct_absorption_at_1_per_μm_eV": 2.13, "onset_above_band_gap_eV": 0.05, "onset_of_direct_absorption_at_10_per_μm_eV": 2.8, "direct_absorption_at_589_nm_per_μm": 0, "efficiency_of_an_ideal_solar_cell_0.5_μm_thick_by_direct_absorption_percent": 18.8}, "structure": {"cell": {"a": 6.864, "b": 13.905, "c": 6.795, "beta": 104.4}, "sites": [["Y", "8j", 0.2355, 0.3406, 0.7526], ["Te", "2a", 0, 0, 0], ["Te", "4i", 0.3761, 0, 0.6346], ["Se", "4h", 0, 0.2037, 0.5], ["S", "4g", 0, 0.2817, 0]], "relaxed_in": "r²SCAN+rVV10", "starting_structure": "a calculated one, made by putting other elements into a structure from the Materials Project or the Crystallography Open Database and relaxing it with the learned potential PET-OMat"}, "ground_state": {"method": "r²SCAN+rVV10", "program": "dft", "energy_above_hull_meV_per_atom": 13, "magnetic_order": "none"}, "notes_on_the_results": {"notes": ["Every transition is moved up by 0.45 eV, which makes the least direct gap 2.13 eV, as in HSE06. The band gap in HSE06 is 2.08 eV, and without phonons nothing is absorbed between the two.", "The transition across r²SCAN+rVV10's least direct gap, at a point near k = (0, 0.17, 0.5), is allowed: its Kane energy 2|p|²/m is 1.03 eV, as a mean over polarisations.", "Some polarisation reaches 1 per μm at 2.13 eV, and at 2.48 eV all of them do, a spread of 0.35 eV. The first polarisation lies at 27° from c and the last along b, 90° apart.", "Up to 9 eV, the mean ε₂, smoothed, has peaks of 6.4 at 3.0 eV, 10 at 4.7 eV and 9.0 at 6.0 eV.", "The mean index rises by 0.2127 from 656 to 486 nm, for an Abbe number of 10.4, which doesn't count, since the crystal absorbs at or near those wavelengths.", "Sunlight (AM1.5G) offers 12.9 mA/cm² above the band gap of 2.08 eV, of which a film 500 nm thick on a mirror, with no reflection at its front, absorbs 11.5 by direct transitions. With only the radiative loss of a perfect absorber with that gap, a film's efficiency would be 18.8%.", "Spin–orbit coupling, which is left out, narrows the least direct gap by 0.09 eV, and may move the onsets by as much. The absorption at 589 nm could then be much stronger."]}, "run_times": {"this_property": ["HSE06 single point with band energies (11 atoms, 36 k-points, bands at 8 k-points): 67 s on 16 vCPUs (Intel Xeon).", "r²SCAN+rVV10 single point with independent-particle optics, 2 runs (11 atoms, 60 k-points): 33 s (1 k-point for the optics, 41 empty bands) and 9.8 min (76 empty bands) on 4 vCPUs (AMD EPYC).", "Together these used 59 vCPU-minutes."]}}